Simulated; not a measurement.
{"material": "amorphous Sc₀.₈Ba₀.₂O₁.₄ on 4H-SiC", "family": "amorphous insulators on GaN and silicon carbide", "design": {"channel": "4H-SiC", "host": "Sc", "guest": "Ba", "share": 0.2, "nitrogen": 0}, "what": "one cell of amorphous Sc₀.₈Ba₀.₂O₁.₄", "formula": "Ba9Sc36O63", "method": "Quenched from the melt with the learned potential PET-MAD, which also gave the vibrations, and relaxed with its cell in r²SCAN (our DFT code). The gap with vibrations is from one snapshot, so its difference from the gap at rest is noisy. A gap is at Γ. It passes over one filled level for every 20 anions, and up to as many empty ones that are spread over fewer than ten atoms. Our DFT code is version 0.2.0, and VASP is version 6.6.1, in our patched build r10. PET-MAD gives forces in two ways, as the gradient of its energy and by a quicker direct prediction, which needn't agree with it. This cell was quenched with the gradient, and the glasses in the method's own check against measurements with the direct forces. The optical permittivity is from r²SCAN in VASP.", "check_against_measurements": {"summary": "Barriers for holes were compared with 18 photoemission values from three groups, mostly of simple oxides on GaN. A change of insulator within one group's values was 0.63 eV off, against 1.03 eV for predicting no change, but among the metal oxides alone it was hardly better than predicting no change. Barriers for electrons failed the same check (1.6 eV off, no better than no change), and oxynitrides, the interface's own dipole and the other properties are unchecked.", "properties": {"barrier for holes": {"bar": "missed, with an error in a change of 0.63 eV, where 0.5 was allowed and predicting no change gives 1.03", "least_change_taken_as_resolved": "0.65 eV"}}, "failed": {"barrier for electrons": "an error in a change of 1.63 eV, against a bar of 0.50 and 1.60 for predicting no change"}}, "known_limit": "Against 12 measured cases on GaN and SiC, ten of this method's conduction edges were within about 0.8 eV, as often high as low. MgO's was about 3 eV too low, and that of an oxide of Al and Ti 1.5 eV too high. So a change in the barrier for electrons between insulators was no better than predicting none.", "caveats": ["By our own rule, a cell is partly crystallised if its cations' strongest Bragg peak is over half a perfect crystal's. Glassy ones have 0.15 to 0.4 of it, and some lie between.", "The hybrid's gaps of these glasses can miss those of real films by about 2 eV either way. Silica's is 9.9 eV against a measured 8.9 (Afanas'ev and Stesmans, 2000), and MgO's barriers on GaN are 2.3 eV for holes and 0.1 for electrons, against a measured 1.2 and 2.8 (Supardan and colleagues, 2019)."], "quench_ps": 13.8, "partly_crystallised": false, "density_g_cm3": 3.981, "optical_permittivity_zz": 3.726, "gap_ev": {"r2scan": 3.935, "hse06": 4.947, "dielectric_dependent_pbe0": 5.857, "dielectric_dependent_pbe0_with_vibrations": 5.521}, "cations": {"Ba": {"anions_around": 5.889, "median_bond_angstrom": 2.729}, "Sc": {"anions_around": 5.556, "median_bond_angstrom": 2.089}}, "largest_force_left_ev_angstrom": 0.037, "structure_from_learned_potential": {"lattice_angstrom": [[11.742, 0.0, 0.0], [0.0, 11.742, 0.0], [0.0, 0.0, 11.742]], "sites_fractional": [["Ba", 0.7873, 0.4816, 0.2216], ["O", 0.0322, 0.6642, 0.042], ["O", 0.1015, 0.5974, 0.294], ["Ba", 0.6874, 0.8261, 0.2746], ["Sc", 0.5469, 0.3592, 0.0879], ["O", 0.9015, 0.4711, 0.709], ["O", 0.4129, 0.1653, 0.3715], ["Sc", 0.3794, 0.4275, 0.5759], ["O", 0.8699, 0.7877, 0.736], ["O", 0.2297, 0.3869, 0.422], ["O", 0.1855, 0.3495, 0.1187], ["O", 0.7198, 0.4145, 0.5101], ["O", 0.6001, 0.6124, 0.3222], ["O", 0.5238, 0.1585, 0.8293], ["Sc", 0.5169, 0.0925, 0.0027], ["Ba", 0.3937, 0.9561, 0.2337], ["Sc", 0.512, 0.6807, 0.7148], ["O", 0.5125, 0.4042, 0.7059], ["Ba", 0.4074, 0.7794, 0.9745], ["Sc", 0.7015, 0.1453, 0.8081], ["O", 0.8163, 0.7786, 0.1094], ["Ba", 0.0477, 0.0106, 0.4307], ["Sc", 0.0886, 0.5013, 0.1177], ["Sc", 0.5226, 0.9476, 0.7374], ["O", 0.3291, 0.599, 0.8863], ["O", 0.2023, 0.8364, 0.8824], ["O", 0.3336, 0.0448, 0.0233], ["Sc", 0.3973, 0.1361, 0.5503], ["O", 0.712, 0.3346, 0.8049], ["O", 0.4513, 0.4966, 0.1287], ["O", 0.7965, 0.0398, 0.9026], ["O", 0.6973, 0.451, 0.0078], ["Sc", 0.9303, 0.2903, 0.6727], ["Sc", 0.5604, 0.2587, 0.3776], ["O", 0.0001, 0.943, 0.998], ["Sc", 0.4558, 0.6327, 0.2335], ["O", 0.6726, 0.0215, 0.6955], ["O", 0.3276, 0.7292, 0.3139], ["O", 0.2487, 0.5134, 0.6284], ["Sc", 0.8535, 0.516, 0.5448], ["Ba", 0.7192, 0.8382, 0.9212], ["O", 0.6093, 0.629, 0.8449], ["Ba", 0.8781, 0.593, 0.8814], ["Sc", 0.0857, 0.3208, 0.9156], ["Sc", 0.6506, 0.3223, 0.631], ["Sc", 0.0377, 0.2539, 0.1726], ["O", 0.9227, 0.2271, 0.8649], ["Sc", 0.6002, 0.5457, 0.4744], ["O", 0.9508, 0.3922, 0.0294], ["O", 0.7044, 0.9179, 0.4807], ["Sc", 0.9837, 0.7003, 0.3891], ["Sc", 0.1678, 0.6543, 0.9109], ["Sc", 0.255, 0.9134, 0.7332], ["O", 0.7232, 0.6371, 0.5634], ["Sc", 0.9756, 0.8108, 0.1082], ["O", 0.1321, 0.1573, 0.2752], ["O", 0.4375, 0.2285, 0.097], ["O", 0.0713, 0.6377, 0.77], ["O", 0.4669, 0.5978, 0.5694], ["O", 0.9898, 0.3911, 0.5315], ["O", 0.2438, 0.6053, 0.1003], ["O", 0.6367, 0.3137, 0.2305], ["O", 0.9238, 0.8123, 0.5088], ["O", 0.0948, 0.3272, 0.7401], ["O", 0.6678, 0.2147, 0.0149], ["O", 0.4701, 0.3958, 0.9305], ["O", 0.876, 0.5771, 0.3838], ["O", 0.1382, 0.483, 0.942], ["O", 0.3945, 0.8016, 0.7372], ["O", 0.4973, 0.4005, 0.4508], ["Sc", 0.7992, 0.3205, 0.9642], ["O", 0.5348, 0.945, 0.9068], ["Sc", 0.6029, 0.4641, 0.8573], ["Sc", 0.1703, 0.1844, 0.6683], ["Sc", 0.4153, 0.2856, 0.8074], ["O", 0.1387, 0.8601, 0.6227], ["O", 0.8764, 0.1716, 0.1388], ["Sc", 0.0127, 0.7471, 0.6464], ["Sc", 0.1768, 0.9687, 0.9897], ["O", 0.7803, 0.2019, 0.6396], ["O", 0.5075, 0.774, 0.1653], ["O", 0.0972, 0.1602, 0.0205], ["O", 0.3859, 0.0043, 0.6469], ["O", 0.6147, 0.809, 0.6952], ["O", 0.2259, 0.1314, 0.5043], ["O", 0.1739, 0.0578, 0.7845], ["Sc", 0.9284, 0.0978, 0.9947], ["Sc", 0.3214, 0.4761, 0.9987], ["O", 0.0321, 0.8185, 0.2719], ["O", 0.0021, 0.3956, 0.2552], ["Sc", 0.275, 0.2098, 0.0533], ["O", 0.2134, 0.8673, 0.1208], ["Sc", 0.6999, 0.0784, 0.5279], ["O", 0.0131, 0.1471, 0.6129], ["Sc", 0.2508, 0.2327, 0.3675], ["Sc", 0.076, 0.4561, 0.3968], ["Sc", 0.0892, 0.4925, 0.67], ["Ba", 0.281, 0.7019, 0.5257], ["O", 0.6946, 0.1389, 0.3622], ["O", 0.2714, 0.2911, 0.9063], ["O", 0.3373, 0.2647, 0.6503], ["O", 0.5962, 0.0298, 0.1464], ["Ba", 0.958, 0.995, 0.7515], ["Sc", 0.7551, 0.8008, 0.5957], ["O", 0.5652, 0.1917, 0.5484], ["Sc", 0.7052, 0.155, 0.1871], ["Sc", 0.1932, 0.7227, 0.2134], ["O", 0.0486, 0.6155, 0.5353]]}, "structure_after_r2scan": {"lattice_angstrom": [[11.659, -0.011, -0.129], [-0.011, 12.016, -0.061], [-0.129, -0.061, 11.501]], "sites_fractional": [["Ba", 0.7978, 0.4604, 0.241], ["O", 0.0425, 0.6674, 0.0693], ["O", 0.1166, 0.6063, 0.3346], ["Ba", 0.6984, 0.7907, 0.2814], ["Sc", 0.5534, 0.3605, 0.0816], ["O", 0.8996, 0.4794, 0.7225], ["O", 0.4038, 0.1507, 0.3617], ["Sc", 0.3697, 0.4222, 0.5617], ["O", 0.8739, 0.791, 0.7492], ["O", 0.257, 0.3733, 0.4171], ["O", 0.1946, 0.3509, 0.1264], ["O", 0.7289, 0.4234, 0.5113], ["O", 0.5896, 0.6002, 0.3142], ["O", 0.5224, 0.1656, 0.8295], ["Sc", 0.5017, 0.0901, 0.9935], ["Ba", 0.4012, 0.9402, 0.2248], ["Sc", 0.5442, 0.683, 0.6809], ["O", 0.5057, 0.3998, 0.6995], ["Ba", 0.4386, 0.7489, 0.9434], ["Sc", 0.6999, 0.1566, 0.8047], ["O", 0.8279, 0.7865, 0.1041], ["Ba", 0.0457, 0.0062, 0.427], ["Sc", 0.0958, 0.4957, 0.1325], ["Sc", 0.526, 0.9443, 0.7253], ["O", 0.3161, 0.5862, 0.8916], ["O", 0.2228, 0.829, 0.8792], ["O", 0.3261, 0.0472, 0.0312], ["Sc", 0.3914, 0.1349, 0.5482], ["O", 0.7088, 0.3392, 0.7938], ["O", 0.4516, 0.4871, 0.1289], ["O", 0.7983, 0.0506, 0.8991], ["O", 0.6987, 0.4593, 0.0041], ["Sc", 0.9239, 0.2955, 0.6695], ["Sc", 0.5519, 0.2415, 0.3652], ["O", 0.0047, 0.9515, 0.9926], ["Sc", 0.4454, 0.6307, 0.222], ["O", 0.6717, 0.0295, 0.6942], ["O", 0.3342, 0.7404, 0.3116], ["O", 0.2183, 0.504, 0.5886], ["Sc", 0.8543, 0.5291, 0.5548], ["Ba", 0.7178, 0.8644, 0.9318], ["O", 0.5994, 0.6269, 0.8319], ["Ba", 0.8737, 0.6115, 0.9012], ["Sc", 0.0809, 0.3245, 0.9188], ["Sc", 0.6388, 0.3231, 0.6129], ["Sc", 0.0337, 0.2602, 0.1779], ["O", 0.9194, 0.2366, 0.8609], ["Sc", 0.5961, 0.5347, 0.466], ["O", 0.9505, 0.3858, 0.0497], ["O", 0.7037, 0.9152, 0.4812], ["Sc", 0.9815, 0.7028, 0.4023], ["Sc", 0.1706, 0.6565, 0.9314], ["Sc", 0.2643, 0.9107, 0.7283], ["O", 0.6962, 0.6452, 0.574], ["Sc", 0.9888, 0.8229, 0.1136], ["O", 0.1258, 0.1504, 0.2675], ["O", 0.4392, 0.2328, 0.0826], ["O", 0.0725, 0.6429, 0.7871], ["O", 0.4574, 0.5821, 0.5551], ["O", 0.9858, 0.403, 0.5359], ["O", 0.2521, 0.5974, 0.1199], ["O", 0.6373, 0.307, 0.2288], ["O", 0.9259, 0.821, 0.5209], ["O", 0.0925, 0.3309, 0.741], ["O", 0.6826, 0.2261, 0.0093], ["O", 0.4699, 0.4008, 0.9256], ["O", 0.848, 0.6092, 0.3858], ["O", 0.1269, 0.4848, 0.9536], ["O", 0.4085, 0.7939, 0.7043], ["O", 0.5116, 0.38, 0.4605], ["Sc", 0.8002, 0.3333, 0.9554], ["O", 0.5143, 0.9467, 0.8954], ["Sc", 0.5995, 0.4654, 0.8457], ["Sc", 0.1666, 0.1847, 0.6721], ["Sc", 0.4129, 0.2888, 0.8065], ["O", 0.1446, 0.8573, 0.6201], ["O", 0.8831, 0.1631, 0.1511], ["Sc", 0.0173, 0.753, 0.6639], ["Sc", 0.1828, 0.9584, 0.9824], ["O", 0.7743, 0.2068, 0.6296], ["O", 0.5126, 0.7631, 0.1526], ["O", 0.0915, 0.1771, 0.0197], ["O", 0.3853, 0.0037, 0.6399], ["O", 0.6353, 0.8181, 0.7106], ["O", 0.218, 0.1308, 0.5035], ["O", 0.1751, 0.051, 0.783], ["Sc", 0.9315, 0.105, 0.9962], ["Sc", 0.3188, 0.465, 0.0054], ["O", 0.0341, 0.8182, 0.2851], ["O", 0.0241, 0.4019, 0.2749], ["Sc", 0.2711, 0.21, 0.0552], ["O", 0.1956, 0.8586, 0.1189], ["Sc", 0.6979, 0.0776, 0.5245], ["O", 0.008, 0.1547, 0.6124], ["Sc", 0.247, 0.2205, 0.3606], ["Sc", 0.1088, 0.46, 0.4276], ["Sc", 0.0797, 0.4976, 0.6896], ["Ba", 0.2809, 0.701, 0.5231], ["O", 0.6874, 0.1324, 0.3552], ["O", 0.2669, 0.2946, 0.9069], ["O", 0.3311, 0.2642, 0.6478], ["O", 0.5993, 0.0319, 0.1257], ["Ba", 0.9518, 0.0009, 0.7455], ["Sc", 0.7618, 0.8045, 0.5979], ["O", 0.5599, 0.1815, 0.5404], ["Sc", 0.7079, 0.1524, 0.1779], ["Sc", 0.1891, 0.7207, 0.2216], ["O", 0.0195, 0.6188, 0.5575]]}, "run_times": ["r²SCAN and HSE06 on the channel's crystal in our DFT code (8 atoms): 8 s on 16 vCPUs (Intel Xeon).", "melt and quench of the insulator on the channel with PET-MAD, 10 runs (276 atoms): 620 to 1,332 s each on 16 vCPUs (AMD EPYC, Intel Xeon).", "r²SCAN relaxation of the stack in our DFT code, 10 runs (372 atoms): 246 to 1,023 s each on 16 vCPUs (AMD EPYC, Intel Xeon).", "melt, quench and vibrations of the glass with PET-MAD, on its energy's gradient, 6 runs (108 atoms): 1,756 to 2,033 s each on 4 vCPUs (Intel Xeon).", "r²SCAN relaxation of the glass in our DFT code, 6 runs (108 atoms): 149 to 285 s each on 16 vCPUs (AMD EPYC, Intel Xeon).", "levels of the glass in our DFT code, once with HSE06 and twice with dielectric-dependent PBE0, 6 runs (108 atoms): 293 to 520 s each on 16 vCPUs (AMD EPYC, Intel Xeon)."]}